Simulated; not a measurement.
{"title": "La dissolved in Mo₂C", "series": ["Guests in Mo₂C, on the Mo site", "La in conducting carbides, on a metal's site"], "method": "Plane-wave PAW DFT in our DFT code, in a neutral periodic cell of the ideal crystal, of fixed size, at 0 K, with no zero-point energy or spin–orbit coupling. The learned potentials PET-MAD-S 1.6 and PET-OMat-S 1.0 proposed starting structures, and give none of the values. r²SCAN relaxed them with quicker settings: a 2×2×2 k-mesh, a smearing of 0.2 eV, coarser grids, larger cores for a host's late metals, and plane waves that fade out around 390 eV. r²SCAN's energies are single points at those structures, on a 6×6×5 mesh (interpolated from a coarser one) with that cutoff at 450 eV and a search for lower electronic and magnetic states, and are extrapolated from a smearing of 0.1 eV to none. PBEsol, RPBE and optB86b-vdW gave single points on the coarse mesh, with spin only where r²SCAN has moments and with those structures stretched to each one's own lattice, and take r²SCAN's correction for the mesh.", "definitions": "A solution energy is that of putting one guest atom in the crystal, and is positive where that costs energy. The guest comes from double hexagonal close-packed La. A removed host atom goes to a reservoir at either of two limits. Each is where the host meets that pure element (body-centred cubic Mo; diamond) or, if that comes first, where the other element's vacancies cost nothing. Each method has its own limits, which are named as in r²SCAN. These are outer bounds, which ignore antisites, the host's other compounds and any that the guest would form. A relaxation volume is by how much the defect would swell the crystal at a fixed shape (which the bulk modulus also assumes), from the cell's pressure. The strain energy is roughly what that swelling would take off the solution energy, and hasn't been taken off. A route's highest saddle includes the making of any vacancy, and so is its activation energy in equilibrium, along its easiest direction. Routes and sites that aren't listed aren't compared, and may be lower.", "known_errors": "These solution energies haven't been checked against measurements. In compounds, activation energies were on average 51% off the measured ones, and 9 of 10 were too high. That misses our mark for the values. In tests, a final mesh 1.6 times as dense moved 9 solution energies by 0.03 eV on average (0.9% of their size, and 0.06 eV at most). Cells of twice the size moved 15 solution energies by 0.05 eV on average (1.4% of their size, and 0.19 eV at most). VASP in our DFT code's place moved 9 solution energies by 0.01 eV on average (0.3% of their size, and 0.03 eV at most).", "host": {"name": "Mo₂C", "structure": "anti-α-PbO₂ type", "space_group": "Pbcn (60)", "r²SCAN lattice constants, Å": [4.725, 6.052, 5.209], "r²SCAN bulk modulus, GPa": 308, "supercell": "144 sites, at least 12.05 Å from their images", "formation energy, eV per atom": {"r²SCAN": -0.17, "PBEsol": -0.2, "RPBE": -0.18, "optB86b-vdW": -0.19}, "r²SCAN mean Bader charges, e": {"Mo": 0.8, "C": -1.61}, "r²SCAN chemical potentials, in eV from the pure elements'": {"Mo-rich": {"Mo": 0.0, "C": -0.51}, "C-rich": {"Mo": -0.25, "C": 0.0}}}, "sites": {"on the Mo site": {"solution energy, eV": {"against pure Mo": {"r²SCAN": 3.2, "PBEsol": 3.28, "RPBE": 3.15, "optB86b-vdW": 3.08}, "Mo-rich": {"r²SCAN": 3.2, "PBEsol": 3.28, "RPBE": 3.15, "optB86b-vdW": 3.08}, "C-rich": {"r²SCAN": 2.95, "PBEsol": 2.98, "RPBE": 2.88, "optB86b-vdW": 2.8}}, "agreement": "r²SCAN, PBEsol, RPBE and optB86b-vdW put its value against pure Mo from 3.08 to 3.28 eV, a spread of 6% of r²SCAN's value.", "in r²SCAN": {"guest's nearest atoms' distances, Å": {"C": [2.37, 2.37, 2.39], "Mo": [2.9, 2.94, 3.01, 3.04]}, "guest's Bader charge, e": 1.19, "guest's Bader volume, Å³": 17.1, "guest's moment, μB": 0.0, "relaxation volume, Å³": 14.1, "those distances in the perfect crystal, Å": {"C": [2.1, 2.1, 2.13]}, "guest's distance from the site, Å": 0.2, "largest move of a host atom, Å": 0.28, "strain energy of the fixed cell, eV": 0.11, "atoms around the guest (x y z from it, Å)": "C 1.15 -1.78 -1.06; C -1.52 -0.04 1.83; C -1.52 1.56 -0.98; Mo 2.31 1.54 0.82; Mo 2.24 -0.12 -1.90; Mo 2.35 -1.75 0.69; Mo -0.22 1.45 2.66; Mo -0.30 3.09 -0.05; Mo -2.63 1.47 0.82; Mo -0.27 1.51 -2.73; Mo -0.32 -1.66 2.64; Mo -2.60 -1.58 0.83; Mo -0.14 -3.16 -0.10; Mo -0.19 -1.66 -2.72; Mo -2.66 0.04 -1.86"}}}, "compared": {"Mo-rich": {"each route's highest saddle over the guest on its lowest site, or in a pair with a vacancy where that lies lower, eV": {"by Mo vacancies": {"r²SCAN": 4.81, "PBEsol": 4.96, "RPBE": 4.55, "optB86b-vdW": 4.78}}, "such a pair's depth under the lowest site, with its vacancy paid for and with no clusters, eV": {"on Mo sites": {"r²SCAN": 0.52, "PBEsol": 0.03, "RPBE": 0.26, "optB86b-vdW": 0.14}}}, "C-rich": {"each route's highest saddle over the guest on its lowest site, or in a pair with a vacancy where that lies lower, eV": {"by Mo vacancies": {"r²SCAN": 4.81, "PBEsol": 4.96, "RPBE": 4.55, "optB86b-vdW": 4.78}}, "such a pair's depth under the lowest site, with its vacancy paid for and with no clusters, eV": {"on Mo sites": {"r²SCAN": 0.78, "PBEsol": 0.33, "RPBE": 0.54, "optB86b-vdW": 0.42}}}}, "run_times": ["r²SCAN relaxation of the perfect supercell, in our DFT code (144 atoms): 133 s on 16 vCPUs (AMD EPYC).", "r²SCAN single points at the full cutoff, on the fine mesh with a search for lower electronic states, and on the coarse mesh, in our DFT code (144 atoms): 696 s on 32 vCPUs (AMD EPYC).", "single points in PBEsol, RPBE, optB86b-vdW, in our DFT code (144 atoms): 395 s on 8 vCPUs (AMD EPYC).", "relaxations of a reference crystal or molecule in each functional, in our DFT code, 8 runs (1 to 12 atoms): 5 to 66 s each on 8 vCPUs (AMD EPYC, Intel Xeon).", "a search for single sites' forms with the learned potential PET-OMat-S 1.0, which only proposes structures (144 atoms): 65 s on 4 vCPUs (AMD EPYC).", "r²SCAN relaxations of one site, in our DFT code (144 atoms): 237 s on 8 vCPUs (Intel Xeon 6975P-C).", "r²SCAN single points at the full cutoff, on the fine mesh with a search for lower electronic states, and on the coarse mesh, in our DFT code (144 atoms): 42 s on one H100.", "single points in PBEsol, RPBE, optB86b-vdW, in our DFT code (144 atoms): 12 s on one H100."]}